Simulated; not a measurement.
{"formula": "K3ZnFe2F9", "space_group": "C2", "property": "magnetic ordering temperature, exchange couplings and magnons", "method": {"name": "r²SCAN+U (U = 2.5 eV on Fe) fit to collinear orders' energies, with a classical Monte Carlo", "program": "The DFT code and UppASD 6.0.2", "known_error": "On oxides and fluorides with a U it was mostly too low, and came within a quarter of the measured ordering temperature for 7 of 9 in our first test but only 1 of 11 in a second, where it gave 0.1 to 2 times the measured one, and it was far too high for a ferromagnetic iodide."}, "notes": ["The couplings are from the energies of collinear orders, with the relaxed crystal held. 15 runs were made, in cells of up to 30 atoms. The k-meshes have 24 to 48 points.", "The magnons are from linear spin-wave theory without anisotropy.", "The Curie–Weiss temperature is much rougher than an ordering temperature, and can have the wrong sign where couplings compete.", "A coupling's neighbours are the number of such pairs that an atom of its first site has, on average.", "With the same couplings, quantum spins S would have mean-field and Curie–Weiss temperatures (S + 1)/S times as large as these classical ones.", "With a U the couplings and magnons may still be too strong. Classical spins order too low, which can hide that in the temperature.", "The remaining notes are on the crystal's structure and ground state.", "In our tests on five chlorides and bromides, the gap in r²SCAN with a U was up to 1.5 eV too narrow. We have tested no fluoride, whose gap may be several eV too narrow.", "r²SCAN+U can choose the wrong magnetic order, or give one to a crystal that really has none.", "With a U, an order of the d orbitals can distort a crystal far more than it really does."], "values": {"neel_temperature_K": 38, "mean_field_temperature_K": 74, "curie_weiss_temperature_K": -84, "model_keeps_the_order": true, "magnon_bandwidth_meV": 9.3, "fastest_magnon_speed_km_per_s": 3.4, "slowest_magnon_speed_km_per_s": 2.3, "mean_spins_with_what_they_induce_μB": {"Fe": 4.0}, "chief_couplings": [{"pair": "Fe–Fe", "distance_Å": 4.09, "neighbours": 2, "spins": "opposed", "J_meV": -6.89}, {"pair": "Fe–Fe", "distance_Å": 4.16, "neighbours": 1, "spins": "opposed", "J_meV": -5.7}, {"pair": "Fe–Fe", "distance_Å": 5.75, "neighbours": 1, "spins": "opposed", "J_meV": -0.32}, {"pair": "Fe–Fe", "distance_Å": 5.77, "neighbours": 2, "spins": "opposed", "J_meV": -0.31}, {"pair": "Fe–Fe", "distance_Å": 5.77, "neighbours": 2, "spins": "parallel", "J_meV": -0.2}, {"pair": "Fe–Fe", "distance_Å": 5.8, "neighbours": 2, "spins": "parallel", "J_meV": -0.24}, {"pair": "Fe–Fe", "distance_Å": 5.8, "neighbours": 2, "spins": "parallel", "J_meV": -0.16}]}, "structure": {"cell": {"a": 10.074, "b": 5.77, "c": 7.099, "beta": 90.69}, "sites": [["K", "2a", 0, 0, 0], ["K", "4c", 0.1658, 0.5078, 0.3346], ["Zn", "2b", 0, 0.0081, 0.5], ["Fe", "4c", 0.1673, 0.503, 0.8312], ["F", "2a", 0, 0.4954, 0], ["F", "4c", 0.084, 0.7661, 0.6656], ["F", "4c", 0.0854, 0.2629, 0.6616], ["F", "4c", 0.1613, 0.0116, 0.335], ["F", "4c", 0.2491, 0.7368, 0.0034]], "relaxed_in": "r²SCAN+U (U = 2.5 eV on Fe)", "starting_structure": "a calculated one from the Alexandria database"}, "ground_state": {"method": "r²SCAN+U", "program": "dft", "energy_above_hull_meV_per_atom": 2, "magnetic_order": "antiferromagnetic"}, "notes_on_the_results": {"notes": ["They are fitted to E = −Σ J e·e over pairs of unit vectors, so a positive J favours parallel spins. There are 7 couplings, out to 5.8 Å, which take in those of longer bonds. The fit misses the energies by 0.02 meV per spin, where those energies span 20 meV per spin.", "All of one atom's couplings add up to: Fe +19.2 meV. In such a sum each counts as positive where it favours this order. In the model, parallel spins lie 20 meV per spin above this order, with the structure held.", "In the model this order is stable against every small turn, so no spiral, canting or other order lies lower.", "The remaining notes are on the crystal's structure and ground state.", "The crystal's relaxation began in space group P-3m1 with 15 atoms in the primitive cell, and didn't keep that symmetry."]}, "run_times": {"this_property": ["r²SCAN+U single point, 2 runs (15 atoms, 48 k-points, spin-polarised): 43 to 45 s each on 4 vCPUs (Intel Xeon).", "r²SCAN+U single point, 13 runs (30 atoms, 24 k-points, spin-polarised): 17 to 50 s each on 16 vCPUs (Intel Xeon), summing to 6.5 min.", "UppASD, classical Heisenberg Monte Carlo temperature scan with the model's ground state and spin waves (2 spins and 12 couplings per cell, supercells of some thousands of spins): 25 s on 16 vCPUs (AMD EPYC).", "Together these used 1.9 vCPU-hours."]}}